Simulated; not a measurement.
{"step": "MoCp(CO)2(NO)* → Mo(CO)2(NO)* + (Cp)*", "covered_by": "O*, 12 in the cell, or 6.8 a nm²", "abbreviations": {"Cp": "cyclopentadienyl, C5H5"}, "face": "Mo(110)", "about": "Part of a network of reactions for the thermal atomic layer deposition of Mo on itself. The slab was cut from the crystal at rev-vdW-DF2's lattice (a = 3.149 Å), and is 6.7 Å thick, with its lowest 50% of atoms held. In rev-vdW-DF2's tests of this slab with Cl, CO and an adatom, a finer k-mesh than the energies' moved an energy of adsorption by up to 0.03 eV (1.5%), a wider cell (where the site was the same) by 0.02 eV (0.8%), and more held layers by 0.02 eV (0.9%), where the percentages are of those energies' mean size. ", "method": "Plane-wave PAW DFT in our DFT code. rev-vdW-DF2 made the structures and vibrations, from starts that learned potentials proposed, and r²SCAN+rVV10, optB88-vdW and RPBE are single points on those structures. optB88-vdW is close kin to rev-vdW-DF2, so their agreement shows little. RPBE has no dispersion, so it binds large fragments too weakly, to the slab and to each other. A star marks what is adsorbed. Energies are electronic, with no zero-point energy unless they say so. PET-MAD ran with D3 dispersion. The slab is Mo100, with its lowest 50 atoms held, in a cell of 1.75 nm² by 25 Å, with a dipole correction. Its k-mesh is 2×2 shifted for structures and 3×3 for energies, which are extrapolated from a Gaussian smearing of 0.2 eV. Each energy had a search for lower electronic states. rev-vdW-DF2's also tested for a magnet, and the other methods have spin only where it found one. In a bond or a structure the slab's atoms are marked (s) and the layer's (l), and z is from the slab's highest atom under the layer alone. Atoms count as bonded within 1.22 times the sum of their covalent radii plus 0.1 Å, and hollows of different stacking aren't told apart. Wavenumbers are with the slab held still, so by the reduced mass the stretch of a bond to one of its atoms is too low, by up to about half where that atom is much the lighter. The layer is held still too, so the stretch of a heavy atom's bond to one of its light atoms can be several times too low. The layer's copies are spectators, and whatever the equation names is added to them. Every structure has that same count, which stay whole on the slab but are arranged anew, and its energy is taken against the layer alone, as its own search arranged it, which needn't be the lowest way. What is added can squeeze the spectators into the rest of a small cell, which can cost more than on a wide face at this coverage. Only a metal atom that is added, bare or in a complex, may bond to spectators, and not if one of its ligands is their like. Any other bond to one counts as another species, and so as another step. Whether such a layer would form, or last at a process's temperature, isn't tested here. Each reactant and product is at its lowest found, in a cell of its own with the whole layer. But MoCp(CO)2(NO)* was sought by landing the free molecule, so a lower form may lie behind a barrier. A path may pass through such a form, and the values still count from the given one.", "the_layer_alone_in_rev-vdW-DF2": {"copies_by_their_bonds": {"O to 3 Mo": 12}}, "search": "The learned potential PET-MAD began 64 scans, tried tops in 96 further arrangements of the spectators, and refined the lowest. DFT tried 3 of its lowest paths, and a lower one may exist. Moves between sites, of the spectators too, are taken to be faster than the step.", "known_errors": ["Against 15 barriers of small molecules on Ru, Rh, Ir and NiAl, derived from measurements (three are those of functionals that match molecular beams, one of them RPBE), the mean absolute error was 0.41 eV (46% of the mean size) in rev-vdW-DF2, 0.50 (55%) in r²SCAN+rVV10, 0.35 (39%) in optB88-vdW and 0.16 (18%) in RPBE. On average rev-vdW-DF2 put the 7 from the gas 0.56 eV (77%) too low, the 5 splittings on the surface 0.29 eV (31%) too low and the 3 recombinations 0.28 eV (22%) too high. In rev-vdW-DF2, 29 differences between them of over 0.2 eV (0.87 on average) were 58% off, and 86% had the right sign. So rev-vdW-DF2 missed our pass mark (0.2 eV and 25%, with differences under 50% off and 85% right in sign). RPBE met it. Trends between faces are barely tested. No measured case had a halogen, a precursor or a large ligand, or was on Mo or a silicide.", "In all 26 whole reactions that were checked against tabulated enthalpies (of metal halides, carbonyls and RuO₄), all four methods put the way from the gaseous precursor to the film too far uphill, by a mean 1.6 to 1.9 eV a molecule (47% to 57% of the mean size). Their spread doesn't show this error, and how it's shared among the steps is unknown.", "That check is of clean faces. Among spectators only two values were checked, water's binding among O on Ru and CO's barrier to burning among O on Rh (with 0.44 of a layer, against the measured 0.5), and the mean absolute error was 0.18 eV (20% of the mean size) in rev-vdW-DF2, 0.33 (37%) in r²SCAN+rVV10, 0.18 (21%) in optB88-vdW and 0.27 (30%) in RPBE. These are too few for a pass.", "A lower arrangement may exist. A fragment that is no step's reactant has seldom had such a start.", "Of 161 random states and tops on covered faces, a search twice as long from another seed found one lower by over 0.1 eV for 29 (18%), by 1.12 eV at most, and only a higher one for 25. It found one for 1 of the 2 that had none.", "In 14 random cases with no spin in the narrower cells, VASP's r²SCAN+rVV10 gave the saddles' heights over their two ends within 0.008 eV of this program's on average (1.0% of their mean size), and 0.04 eV at worst."], "outcome": "The top is a saddle that was converged on DFT's forces, with a negative curvature along its mode. DFT relaxations from its two sides gave the structures before and after it. Those could stop at 0.05 eV/Å, so either may be a shelf and no true minimum. It's the highest point of a path of several stages, not all of which DFT followed. The saddle's mode hardly changes the reacting Mo–C distance, so it's mainly another motion, such as a turn, a slide or an approach to the slab.", "top_above_the_reactants_eV": {"covered": {"rev-vdW-DF2": 3.46, "r²SCAN+rVV10": 3.64, "optB88-vdW": 3.47, "RPBE": 3.75, "range": "0.29 eV, 8% of their mean size (0.18 eV without RPBE)"}}, "top_above_the_free_molecule_eV": {"covered": {"rev-vdW-DF2": -1.96, "r²SCAN+rVV10": -2.42, "optB88-vdW": -1.72, "RPBE": 1.1, "range": "3.52 eV, 196% of their mean size (0.70 eV without RPBE)", "signs": "differ, but only by RPBE's"}}, "entrance": "PET-MAD pressed the molecule through the layer onto the slab and lifted it off in several ways, and DFT relaxed only the highest point of the lowest one or two, with the height of its centre held and springs that keep its bonds from stretching far, which can raise it. A point whose layer then moved by over 0.8 Å is passed over, so the easiest way in may be lower. It lay 3.7 Å from the slab, and at -0.33 eV against the free molecule in rev-vdW-DF2. So no clear barrier over the gas was seen, but the potential may hide one further in.", "rates": {"about": "By transition-state theory, at kT/h over the highest in free energy of the top and the two sides, with no tunnelling, diffusion or count of equivalent paths. Where two fragments meet, a constant is per site, and is to be multiplied by both coverages. The adsorbate's atoms vibrate harmonically on a rigid slab, with imaginary modes and those under 50 cm⁻¹ raised to that, which understates the entropy of what is loosely bound. They leave out the layer's own vibrations and the entropy of its arrangements. The products apart have no energy here, so no rise to them is counted.", "°C": [200, 300, 400], "forward": {"rev-vdW-DF2_zero_point_change_to_the_top_eV": -0.15, "rev-vdW-DF2_prefactor_over_the_top_at_300_°C_per_s": "1.6e+13", "log10_rate_constant_per_s": {"rev-vdW-DF2": [-22.2, -15.9, -11.5], "r²SCAN+rVV10": [-24.1, -17.5, -12.8], "optB88-vdW": [-22.3, -16.0, -11.6], "RPBE": [-25.3, -18.5, -13.7], "range": [3.1, 2.6, 2.2], "range_without_RPBE": [1.9, 1.6, 1.3]}}, "from_the_gas": {"about": "Of an ideal gas that is trapped at every collision, and then either leaves or takes this step, on 15 sites a nm². It assumes a free way to where the path begins, which may be a ready hole in the layer, so the real chance may be orders of magnitude lower.", "collisions_per_site_and_s_at_10_Pa": [5100.0, 4700.0, 4300.0], "log10_chance_per_collision_if_the_way_in_is_free": {"rev-vdW-DF2": [0.0, 0.0, 0.0], "r²SCAN+rVV10": [0.0, 0.0, 0.0], "optB88-vdW": [0.0, 0.0, 0.0], "RPBE": [-18.1, -16.2, -14.9], "range": [18.1, 16.2, 14.9], "range_without_RPBE": [0.0, 0.0, 0.0]}}}, "in_rev-vdW-DF2": {"apart": {"MoCp(CO)2(NO)*": "Mo to 3 Mo; C to 3 Mo (×2); O to 1 Mo; O to 2 Mo (×2); N to 3 Mo"}, "along_the_path": {"before": {"eV_against_the_top_on_the_structures_mesh": -0.16, "parting_Mo1–C4_Å": 2.26, "bonded": "Mo to 3 Mo; C to 1 Mo; C to 2 Mo; C to 4 Mo (×2); O to 2 Mo; N to 3 Mo; O to 1 Mo"}, "top": {"eV_against_the_top_on_the_structures_mesh": 0.0, "parting_Mo1–C4_Å": 2.35, "bonded": "Mo to 3 Mo; C to 1 Mo; C to 3 Mo; O to 2 Mo; C to 4 Mo; N to 3 Mo; O to 1 Mo"}, "after": {"eV_against_the_top_on_the_structures_mesh": -1.17, "parting_Mo1–C4_Å": 4.54, "bonded": "Mo to 3 Mo; C to 1 Mo (×5); C to 3 Mo; O to 2 Mo; C to 4 Mo; N to 3 Mo; O to 1 Mo"}}, "at_the_top": {"bonds_to_the_slab_Å": {"Mo1–Mo(s)": [2.76, 2.84, 2.9], "C10–Mo(s)": [2.58], "C12–Mo(s)": [2.19, 2.24, 2.32], "O13–Mo(s)": [2.18, 2.21], "C14–Mo(s)": [2.12, 2.24, 2.39, 2.47], "N16–Mo(s)": [2.04, 2.18, 2.43], "O17–Mo(s)": [2.07]}, "own_bonds_Å": {"Mo1–C4": 2.35, "C2–C4": 1.48, "C4–C6": 1.44, "C6–C8": 1.39, "C2–C10": 1.42, "C8–C10": 1.43, "Mo1–C12": 1.97, "C12–O13": 1.34, "Mo1–C14": 2.34, "Mo1–O15": 1.99, "C14–O15": 1.34, "Mo1–N16": 1.98, "N16–O17": 1.39}, "bader_charge_e": -2.72, "bader_charges_e": {"Mo1": 1.39, "C2": -0.15, "C4": -0.23, "C6": -0.01, "C8": -0.0, "C10": -0.16, "C12": -0.21, "O13": -1.04, "C14": -0.21, "O15": -1.03, "N16": -0.74, "O17": -0.59}, "work_function_eV": {"the_layer_alone": 5.25, "with_it": 5.0}, "wavenumbers_cm-1": "70i 56 84 99 125 128 160 168 192 201 229 266 272 306 315 340 345 349 397 414 439 499 548 578 588 664 684 695 742 757 809 831 891 894 962 986 1026 1052 1075 1092 1121 1214 1262 1339 1386 1432 2958 2971 3059 3112 3134", "to_the_nearest_spectators_Å": ["O13–O(l) 2.67", "H3–O(l) 2.80", "H11–O(l) 2.87"]}}, "notes": ["On the clean face, the reactants are still whole on both sides of the saddle, so it only changes how they're bound."], "doubts": ["Some of these results are doubtful; see the notes after them."], "notes_on_the_results": {"doubts": ["In rev-vdW-DF2 1 of 4 starts of MoCp(CO)2(NO)* didn't stay as they were. The lowest of those became MoCpN(CO)2* + O*, 2.84 eV below the given state, which may be short-lived.", "In rev-vdW-DF2 2 of 4 starts of MoCp(CO)2(NO)* on the clean face didn't stay as they were. The lowest of those became MoCpN(CO)2* + O*, 3.82 eV below the given state, which may be short-lived.", "On PET-MAD 39 of 112 starts of MoCp(CO)2(NO)* on the clean face broke up, so it may split as it lands. Its state is only the lowest that stayed whole."]}, "run_times": ["a search for a fragment's layers with the learned potential PET-MAD (137 atoms): 3,365 s on 16 vCPUs (AMD EPYC).", "anneals by molecular dynamics, and relaxations with a learned potential, and not DFT (112 atoms): 127 s on one shared H100.", "relaxations with a learned potential, and not DFT (112 atoms): 1 s on one shared H100.", "rev-vdW-DF2 relaxation of a slab in our DFT code, 4 runs (112 atoms): 146 to 372 s each on 16 vCPUs (AMD EPYC, Intel Xeon).", "rev-vdW-DF2 single point on a slab in our DFT code, with a search for lower electronic states, 3 runs (112 atoms): 223 to 639 s each on 16 vCPUs (AMD EPYC, Intel Xeon).", "a search for a fragment's poses with the learned potential PET-MAD (117 atoms): 1,291 s on 16 vCPUs (AMD EPYC).", "a search for a step's saddles with the learned potential PET-MAD, 2 runs (117 to 129 atoms): 3,010 to 9,737 s each on 16 vCPUs (AMD EPYC, Intel Xeon).", "a search for a fragment's poses among spectators with the learned potential PET-MAD (129 atoms): 1,024 s on 16 vCPUs (AMD EPYC).", "rev-vdW-DF2 search for a saddle and its ends in our DFT code, with the learned potential PET-MAD choosing the steps (129 atoms): 10,505 s on 16 vCPUs (Intel Xeon).", "r²SCAN+rVV10 single point on a slab in our DFT code, with a search for lower electronic states, 2 runs (112 to 129 atoms): 428 to 527 s each on 16 vCPUs (Intel Xeon).", "optB88-vdW single point on a slab in our DFT code, with a search for lower electronic states, 2 runs (112 to 129 atoms): 105 to 141 s each on 16 vCPUs (AMD EPYC).", "RPBE single point on a slab in our DFT code, with a search for lower electronic states, 2 runs (112 to 129 atoms): 90 to 120 s each on 16 vCPUs (AMD EPYC, Intel Xeon).", "a run of our DFT code that needed more memory (129 atoms): 725 s on 16 vCPUs (Intel Xeon).", "rev-vdW-DF2 single point on a slab in our DFT code, with a search for lower electronic states (129 atoms): 347 s on 32 vCPUs (AMD EPYC).", "rev-vdW-DF2 force constants of an adsorbate by finite differences in our DFT code, 3 runs (129 atoms): 1,346 to 2,919 s each on 16 vCPUs (AMD EPYC, Intel Xeon)."]}